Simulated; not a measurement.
{"formula": "PtAu2Zn", "space_group": "P4mm", "property": "band gap", "method": {"name": "HSE06, without phonons or spin–orbit coupling", "program": "dft", "known_error": "In our tests HSE06 closed several narrow gaps, of up to 0.3 eV, and an optical one of 0.75 eV. A zero can also be false where the real crystal has a lower symmetry."}, "structure": {"cell": {"a": 2.881, "c": 7.666}, "sites": [["Pt", "1a", 0, 0, 0], ["Au", "1a", 0, 0, 0.4542], ["Au", "1b", 0.5, 0.5, 0.7331], ["Zn", "1b", 0.5, 0.5, 0.2117]], "relaxed_in": "r²SCAN", "starting_structure": "a calculated one from the Alexandria database"}, "values": {"band_gap_eV": 0.0, "band_gap_with_spin_orbit_eV": null}, "ground_state": {"method": "r²SCAN", "program": "dft", "energy_above_hull_meV_per_atom": 80, "band_gap_eV": 0.0, "band_gap_with_spin_orbit_eV": 0.0, "magnetic_order": "none"}, "notes_on_the_results": {"notes": ["HSE06 with spin–orbit coupling wasn't run, since so plain a metal would have no gap with it either."]}, "run_times": {"this_property": ["HSE06 single point with band energies (4 atoms, 288 k-points, bands at 7 k-points): 19 s on 16 vCPUs (Intel Xeon)."]}}